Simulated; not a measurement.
{"formula": "La2Co3", "space_group": "Cmce", "property": "magnetic moments under pressure", "method": {"name": "r²SCAN, from cells of slightly less and more volume with the shape and atoms relaxed, at 0 K", "program": "dft", "known_error": "In our tests of r²SCAN on three strongly magnetic metals, the net moment's fall with pressure was within 12% of the measured one in two of them, but three times too small in YFe₂, and in 29 crystals whose d ln m/d ln V was 1 or more, another meta-GGA found no magnetic order in half, and typically differed by a factor of two in the rest."}, "notes": ["The remaining notes are on the crystal's structure and ground state.", "r²SCAN puts the magnetic metals Cr, Fe and Co too low in energy beside many of their compounds, so one that has been made can seem unstable, most of all where that element is among its competing phases.", "r²SCAN can give a metal moments that are too large, or that the real one lacks, and can choose the wrong order."], "values": {"log_moment_slope_with_log_volume": 0.91, "hydrostatic_bulk_modulus_GPa": 63.3}, "structure": {"cell": {"a": 4.804, "b": 10.465, "c": 7.947}, "sites": [["La", "8f", 0, 0.1569, 0.4118], ["Co", "4a", 0, 0, 0], ["Co", "8e", 0.25, 0.4317, 0.25]], "relaxed_in": "r²SCAN", "starting_structure": "a measured one from the Crystallography Open Database"}, "ground_state": {"method": "r²SCAN", "program": "dft", "energy_above_hull_meV_per_atom": 37, "magnetic_order": "antiferromagnetic"}, "notes_on_the_results": {"notes": ["With 2% less and more volume (steps of 0.02 in ln V), and the shape and atoms relaxed, in the same magnetic order, the pressure changes by +1.34 and −1.19 GPa, which is a bulk modulus of 63.3 GPa. Each 1% of volume changes a by 0.28%, b by 0.46% and c by 0.26%.", "The integral of the spin density's size, which is 1.28 μB per atom, changes by −1.90% when squeezed and by +1.76% when stretched, so d ln m/d ln V is 0.91."]}, "run_times": {"this_property": ["r²SCAN relaxation in a fixed cell, 6 runs (20 atoms, 240 k-points, spin-polarised): from 92 s (2 steps) to 3.6 min (1 step) on 16 vCPUs, summing to 13 min."]}}